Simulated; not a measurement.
{"formula": "Ti3Se4", "space_group": "C2/m", "property": "a calculation that gave no result", "of": {"calculation": "a swap", "settings": {"elements": "electronegative"}}, "method": {"name": "a swap, for the crystal as relaxed in r²SCAN", "program": "dft"}, "notes": ["Those differ slightly, which adds to the error of any difference between the runs, and can by itself fail a check.", "The remaining notes are on the crystal's structure and ground state.", "A real form can lie above another if it is made at high pressure or temperature. DFT can also misrank two forms, as r²SCAN puts rutile above anatase, and hcp Co above bcc.", "Without a U, r²SCAN can turn an insulating sulfide or selenide with moments into a metal, as r²SCAN did GaV₄S₈ in our tests, though most such metals had no gap in HSE06 either.", "r²SCAN can give a metal moments that are too large, or that the real one lacks, and can choose the wrong order."], "caution": "The crystal's structure or ground state is in some doubt; see the notes after the results.", "structure": {"cell": {"a": 13.638, "b": 3.614, "c": 6.459, "beta": 117.57}, "sites": [["Ti", "2a", 0, 0, 0], ["Ti", "4i", 0.2523, 0, 0.2944], ["Se", "4i", 0.1133, 0, 0.4523], ["Se", "4i", 0.3656, 0, 0.0292]], "relaxed_in": "r²SCAN", "starting_structure": "a calculated one from the Materials Project"}, "ground_state": {"method": "r²SCAN", "program": "dft", "energy_above_hull_meV_per_atom": 10, "magnetic_order": "antiferromagnetic", "kind_of_order_is_decided_in_this_method": false}, "notes_on_the_results": {"notes": ["The calculation didn't finish.", "The remaining notes are on the crystal's structure and ground state.", "The crystal lies 10 meV per atom above another structure of this formula, one from the Materials Project in space group P6_3/m.", "The magnetic order is undecided, since the lowest states are too close to rank with confidence."]}, "run_times": {"this_calculation": ["The learned potential PET-OMat, relaxations of a supercell with an antisite pair (70 atoms, 6 defect positions): 26 s on 16 vCPUs (Intel Xeon).", "r²SCAN relaxation in a fixed cell, 6 runs (70 atoms, 18 k-points, spin-polarised): from 6.8 min (5 steps) to 37 min (26 steps) on 16 vCPUs (AMD EPYC), summing to 2.4 h.", "r²SCAN single point, 8 runs (spin-polarised): from 11 s (14 atoms, 90 k-points) to 10 min (70 atoms, 18 k-points) on 16 vCPUs (AMD EPYC), summing to 30 min.", "r²SCAN single point, with its SCF unconverged (70 atoms, 18 k-points, spin-polarised): 46 min on 16 vCPUs (AMD EPYC).", "r²SCAN single point (70 atoms, 18 k-points, spin-polarised): 62 min on 32 vCPUs (Intel Xeon).", "r²SCAN relaxation in a fixed cell, with its SCF unconverged, 2 runs (70 atoms, 18 k-points, spin-polarised): 49 min and 5.7 h (5 steps) on 16 vCPUs (AMD EPYC).", "r²SCAN relaxation in a fixed cell, out of memory (70 atoms, 18 k-points, spin-polarised): 4 s on 32 vCPUs (AMD EPYC).", "Together these used 196 vCPU-hours."]}}